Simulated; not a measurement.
{"formula": "Bi2WO6", "space_group": "Pca2_1", "property": "each d shell's own U and V, and the gap and moments with them", "method": {"name": "linear response for U and V in r²SCAN, starting from the crystal as relaxed in r²SCAN", "program": "dft", "settings": {"element": "W"}, "run_in": "r²SCAN+U+V", "as_run": ["The DFT code calculated U and V by linear response in r²SCAN, without spin and with no atom moved, and repeated that until they were self-consistent."], "by_quantity": ["band gap: r²SCAN with its own U and V"], "in_general": "U, the repulsion within a d shell, and V, that with the ligands' p shells, come from their occupations' response to shifted levels, self-consistently in r²SCAN, on the ground state's structure and magnetic order. A U belongs to its functional and orbitals, here the 2+ ions'. Gaps missed measured ones by 0.4 eV on average in chlorides, bromides and chalcogenides, and 1 in oxides. MnF₂'s is over 3 eV too narrow. The DFT code calculates the states, their responses and each U and V. Our own scripts take means, gaps and orbitals' shares from its outputs, and the middle of any V that it gives only as a range.", "caveats": ["U and V are calculated, but the orbitals on which they act were chosen here partly for giving gaps nearer to some measured ones, perhaps including this crystal's."]}, "notes": ["The DFT code calculated U and V by linear response in r²SCAN, without spin and with no atom moved, and repeated that until they were self-consistent."], "structure": {"cell": {"a": 5.48, "b": 16.569, "c": 5.5}, "sites": [["Bi", "4a", 0.0228, 0.0768, 0], ["Bi", "4a", 0.0242, 0.5768, 0.4917], ["W", "4a", -0.0042, 0.7503, 0.0297], ["O", "4a", 0.0701, 0.1422, 0.6092], ["O", "4a", 0.0755, 0.643, 0.0977], ["O", "4a", 0.2149, 0.7694, 0.7952], ["O", "4a", 0.2283, 0.2688, 0.8498], ["O", "4a", 0.2356, 1.0003, 0.2863], ["O", "4a", 0.2352, 0.5005, 0.7766]], "relaxed_in": "r²SCAN", "starting_structure": "a measured one from the Crystallography Open Database"}, "values": {"mean_U_by_linear_response_in_r²SCAN_in_eV": 4.02, "mean_V_to_the_ligands_by_linear_response_in_r²SCAN_in_eV": 1.12, "band_gap_by_r²SCAN+U+V_in_eV": 3.26, "band_gap_by_r²SCAN+U_with_its_own_U_and_no_V_in_eV": 2.83, "largest_moment_of_an_atom_by_r²SCAN+U+V_in_μB": 0}, "notes_on_the_results": {"notes": ["U: W 4.02 eV. V: W–O 1.14 eV at 1.79 Å and 1.00 eV at 2.18 Å, with 0.98 to 1.21 eV at lengths between.", "Raising the d levels of one W atom drives electrons out of its shell at 0.393 per eV with the potential held, and at 0.164 once the other electrons have responded. U is roughly the difference of those two rates' reciprocals.", "Occupations of the natural d orbitals, out of 1: W, 3.48 electrons, 0.39, 0.37, 0.34 × 2, 0.31 of each spin.", "Band gap: U and V give 3.26 eV, the same U alone gives 2.83 eV, and plain r²SCAN gives 2.57 eV.", "Within 0.3 eV of the k-mesh's band edges, the valence band is 78% O p and 21% other orbitals, and the conduction band 58% W d, 18% O p and 24% other orbitals. Here d is counted on the 2+ ions' orbitals, and the other orbitals are all the rest, such as s bands and the other cations' empty shells."]}, "run_times": {"this_calculation": ["r²SCAN+U+V self-consistent Hubbard parameters by DFPT with ground states and bands (36 atoms, 9 k-points, 9-point q-mesh): 30 min on 32 vCPUs (AMD EPYC)."]}}